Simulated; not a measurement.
{"formula": "La4BiNS2", "space_group": "Cmcm", "property": "orbital make-up of the electronic states", "method": {"name": "r²SCAN+rVV10, with Löwdin's projections of the states", "program": "our DFT code", "known_error": "In our tests on 61 crystals, our DFT code and VASP agreed within 0.05 eV on a centre and 1 point on a share nine times in ten, but another choice of orbitals often changes a share by 10 to 60% of itself, and typically moves a centre by 0.1 eV, or by 0.3 for an early metal's d and 0.7 for a metal's p."}, "notes": ["Our DFT code projects the states on free atoms' orbitals, made orthogonal by Löwdin's method, and our own script averages over energy, so counts and shares are approximate.", "A shell's centre is the mean energy of the middle 80% of its filled states, over all its element's atoms, and its marks are the means around their 10% and 90% points. Its count includes its share of the bonds, so a formally empty shell has one too.", "What a shell has below the lowest energy that is counted, as in the 2s bands of N, O and F, is left out, so its count can be short.", "Energies are from the Fermi level, and states are counted down to −12 eV, or −17 for Bi 6s. A shell may have gaps between its marks, so its centre is a mean and needn't be a level. Weight in a distant band can pull a mark far out, and the centre too.", "Densities of states are of both spins, and are converged to about 5%, except beside narrow peaks and in dips. Those at the Fermi level are averaged over about 0.1 eV, so beside a steep edge they take in its tail.", "The rest of the states lies in shells that aren't named, such as most elements' outer s, or in no orbital, as between the atoms. Most metals' empty p shells aren't projected on, so their neighbours' counts and shares take in part of that weight.", "The d shell of La is wide enough to take in part of the neighbours' states, so its weight in the filled states and at the Fermi level can be too high.", "The f shell of La is empty in the free atom, so its count is mixed in from other states, and its weight in the filled states and at the Fermi level depends much on the projection.", "These states are calculated without spin–orbit coupling, which would split Bi 6p."], "structure": {"cell": {"a": 4.251, "b": 14.237, "c": 14.487}, "sites": [["La", "4a", 0, 0, 0], ["La", "4c", 0, 0.4234, 0.25], ["La", "8f", 0, 0.26, 0.6238], ["Bi", "4c", 0, 0.1049, 0.25], ["N", "4c", 0, 0.8366, 0.25], ["S", "8f", 0, 0.3692, 0.0547]], "relaxed_in": "r²SCAN+rVV10", "starting_structure": "a calculated one from the Alexandria database"}, "values": {"filled_shells": {"La 5d": {"electrons_per_atom": 1.8, "centre_eV": -2.84, "lower_mark_eV": -5.2, "upper_mark_eV": -0.3}, "La 4f": {"electrons_per_atom": 0.2, "centre_eV": -2.47, "lower_mark_eV": -4.6, "upper_mark_eV": -0.3}, "Bi 6s": {"electrons_per_atom": 1.6, "centre_eV": -10.64, "lower_mark_eV": -10.7, "upper_mark_eV": -10.5}, "Bi 6p": {"electrons_per_atom": 3.8, "centre_eV": -2.13, "lower_mark_eV": -3.0, "upper_mark_eV": -1.2}, "N 2p": {"electrons_per_atom": 3.8, "centre_eV": -2.95, "lower_mark_eV": -3.8, "upper_mark_eV": -2.1}, "S 3p": {"electrons_per_atom": 4.5, "centre_eV": -4.57, "lower_mark_eV": -5.2, "upper_mark_eV": -3.8}}, "states_at_the_fermi_level_per_eV_per_atom": 0.45, "mean_states_per_eV_per_atom_in_ranges_from_the_fermi_level": {"−1.5 to 0 eV": 0.23, "−0.3 to 0 eV": 0.39, "0 to 0.3 eV": 0.65, "0 to 1.5 eV": 1.38}, "shares_at_the_fermi_level_percent": {"La 5d": 75, "La 4f": 11, "N 2p": 4, "S 3p": 2, "Bi 6p": 1, "the rest": 6}, "states_at_the_fermi_level_per_eV_per_atom_of_its_element": {"La 5d": 0.68, "La 4f": 0.1, "Bi 6s": 0.007, "Bi 6p": 0.049, "N 2p": 0.16, "S 3p": 0.038}}, "ground_state": {"method": "r²SCAN+rVV10", "program": "our DFT code", "energy_above_hull_meV_per_atom": 86, "magnetic_order": "none"}, "notes_on_the_results": {"notes": ["Within 1.5 eV of the Fermi level the density of states, per eV and atom and averaged over about 0.1 eV, is highest (3.93) at +1.40 eV. Within 1.5 eV of the Fermi level it is lowest (0.099) at −1.25 eV."]}, "run_times": {"this_property": ["Our DFT code, r²SCAN+rVV10 single point with density of states (16 atoms, 243 k-points, 1,280-point k-mesh for the density of states): 63 s on 16 vCPUs (AMD EPYC)."]}}